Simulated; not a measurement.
{"material": "amorphous Al₂O₃", "defect": "Cl in place of O", "method": "These results are calculated by density functional theory, in the hybrid HSE06 unless a key names another functional. The film is modelled by 6 periodic cells, with no surface, which were chosen from 8 for a low energy and a wide gap. First the learned potential PET-MAD-S 1.6 quenched them from the melt at about 60 K/ps, with springs to keep hot anions from pairing. r²SCAN then aged each by keeping whichever of over 100 local disturbances lowered it, and r²SCAN+rVV10 relaxed it to zero stress. Plain r²SCAN then relaxed its atoms once more. Each site is a random O atom of a cell. The film only relaxes about the defect, and isn't melted or annealed with it, so an impurity that was there during growth may be bonded otherwise. Our plane-wave PAW DFT code relaxed each charge at fixed volume and spin, first in r²SCAN (500 eV) from distorted starts and from the neighbouring charges' structures, and then in HSE06 (450 eV) from the best of those, at the k-point (¼, ¼, ¼), with Γ too for the band edges. Spin–orbit coupling and zero-point motion are left out. Charged cells have Kumagai and Oba's correction, and vertical levels that of Gake et al., both in our own code, with the film's dielectric constants from perturbation theory in r²SCAN, at Γ in one to three of its cells.", "known_error": "In our tests, mostly on vacancies, H and main-group guests in oxides and nitrides, a site's thermodynamic level in HSE06 moved by 0.05 eV in VASP at the same structures (root mean square), by 0.2 in a cell four times as large, and by 0.2 with 60% more starts, which moved a mean of six sites by 0.1. Most hardly moved, and a few by 1 eV or more. Those starts moved HSE06's vertical levels by 0.4 eV, and formation energies in both HSE06 and r²SCAN by 0.2, apart from two sites in Si₃N₄. Where we compared them, HSE06's gaps of such cells lay from about 1.5 eV under measured ones (SiO₂ and AlN) to about 1 over (Nb₂O₅), so whether a level near an edge is in a real film's gap isn't settled.", "check_against_measurements": "In HSE06, eleven vertical levels in amorphous oxides were 0.9 eV from measured absorption, photoemission and detrapping energies (root mean square), which misses our bar of 0.6, though an absorption also has the attraction that these leave out. The error in a change was 1.2 eV, against 2.1 for predicting none. HSE06's thermodynamic levels in two silicate glasses failed against redox potentials in melts: under 80% of pairs were in order, and changes were worse than predicting none. A melt compensates each charge and these cells don't, and the errors follow the defect's charge, by about 1 eV for each unit.", "definitions": "A level is the Fermi level at which two relaxed charges are equal in energy, whatever barrier lies between them. A vertical level keeps the atoms of its first charge, and has no attraction between electron and hole. Each method's edges are its own highest filled and lowest empty levels of the same cell with nothing added. They can be tail states, and they and the film's own traps can lie on the miscoordinated atoms that a fast quench leaves. U is the level at which a charge gains an electron less that at which it loses one. It is given only at sites where every carrier is on or beside the defect, so its mean needn't be the difference of the mean levels. A carrier counts as spread if under about half of it lies in a sphere of 15 atoms' volume. So small a cell can't hold a shallow, hydrogen-like state. A state with no unpaired electron is spin-restricted. Each method has its own state of each charge, which is the lowest that it found, except that one with a spread carrier has to be 0.7 eV lower to count, and one with a carrier trapped elsewhere 0.5 eV. Charges that weren't tried can be lower, as the film itself can trap further carriers. A bond is any contact within 0.45 Å of the covalent radii's sum that no third atom bridges at over 80°. Formation energies have the Fermi level at the method's own valence edge, and exchange atoms with Cl₂ molecules and O₂ molecules. They leave out what the glass itself gained, where undoing the defect shows a gain. An atom's spin or share is that in its Voronoi cell.", "charges_tried": ["+1", "0", "−1"], "site": "6 of 6", "place_angstrom": [2.14, 10.47, 9.74], "bonds_of_the_O_that_was_there_in_r2scan": "Al at 1.81, Al at 1.82, Al at 1.82 Å", "the_host_cells_atoms_by_number_of_bonds_in_r2scan": {"Al": {"4": 23, "5": 18, "6": 3}, "O": {"2": 2, "3": 60, "4": 4}}, "structure_before_relaxing_made_from_the_r2scan_host": {"lattice_angstrom": [[10.379, -0.126, -0.168], [-0.122, 10.994, 0.298], [-0.164, 0.294, 10.325]], "positions_angstrom": {"Al1": [9.37, 5.5, 9.98], "Al2": [4.65, 4.14, 8.92], "Al3": [6.24, 9.67, 0.53], "Al4": [5.31, 1.0, 8.33], "Al5": [2.15, 4.43, 6.67], "Al6": [9.16, 10.41, 7.39], "Al7": [10.15, 7.38, 1.06], "Al8": [6.72, 7.25, 6.27], "Al9": [5.57, 5.66, 3.26], "Al10": [0.75, 8.6, 6.04], "Al11": [1.83, 10.7, 7.97], "Al12": [3.55, 9.36, 9.43], "Al13": [1.16, 7.33, 8.89], "Al14": [2.05, 1.73, 5.33], "Al15": [7.47, 1.43, 6.8], "Al16": [10.28, 11.08, 3.56], "Al17": [8.65, 8.2, 3.78], "Al18": [3.04, 5.98, 4.01], "Al19": [3.95, 3.55, 1.84], "Al20": [4.0, 6.62, 7.93], "Al21": [2.92, 0.42, 2.65], "Al22": [7.67, 2.97, 0.29], "Al23": [0.22, 1.63, 0.87], "Al24": [8.01, 4.48, 5.14], "Al25": [8.55, 0.62, 9.44], "Al26": [1.61, 8.7, 3.57], "Al27": [1.1, 4.72, 2.21], "Al28": [7.91, 8.29, 9.04], "Al29": [9.87, 2.8, 3.22], "Al30": [7.86, 5.78, 2.03], "Al31": [0.35, 6.05, 4.68], "Al32": [4.38, 8.55, 2.34], "Al33": [7.7, 0.39, 2.15], "Al34": [0.78, 10.07, 10.88], "Al35": [10.03, 5.36, 7.37], "Al36": [4.69, 3.72, 5.64], "Al37": [6.99, 10.04, 4.84], "Al38": [2.98, 2.4, 10.17], "Al39": [3.97, 9.02, 6.15], "Al40": [5.11, 0.81, 4.88], "Al41": [5.52, 6.89, 0.17], "Al42": [7.06, 4.31, 7.69], "Al43": [6.58, 2.65, 3.2], "Al44": [0.52, 2.28, 8.1], "O45": [4.55, 5.19, 4.71], "O46": [7.18, 8.22, 4.81], "O47": [6.41, 8.48, 9.95], "O48": [0.77, 9.97, 4.61], "O49": [6.97, 5.53, 6.29], "O50": [1.69, 1.3, 7.05], "O51": [0.57, 3.09, 1.83], "O52": [8.92, 2.34, 10.09], "O53": [8.6, 4.95, 8.4], "O54": [5.81, 9.51, 2.21], "O55": [10.44, 4.52, 3.46], "O56": [5.61, 1.06, 6.58], "O57": [8.2, 3.13, 3.87], "O58": [7.76, 3.13, 6.46], "O59": [5.17, 9.98, 5.28], "O60": [2.89, 7.78, 8.69], "O61": [2.81, 4.63, 2.67], "O62": [3.76, 3.77, 0.11], "O63": [8.71, 7.18, 10.12], "O64": [7.9, 10.87, 6.22], "O65": [0.64, 3.85, 7.33], "O66": [8.39, 4.48, 0.94], "O67": [7.63, 10.67, 0.83], "O68": [3.2, 5.08, 7.87], "O69": [5.5, 3.97, 2.48], "O70": [1.29, 2.3, 9.73], "O71": [0.74, 8.18, -0.24], "O72": [4.92, 7.58, 6.72], "O73": [1.93, 5.6, 5.42], "O74": [5.42, 2.56, 4.56], "O75": [4.33, 7.06, 3.25], "O76": [9.32, 1.2, 2.35], "O77": [6.41, 3.8, 9.38], "O78": [3.05, 9.62, 2.83], "O79": [6.94, 1.99, 1.59], "O80": [3.31, 0.85, 4.36], "O81": [7.06, 1.18, 8.53], "O82": [4.19, 8.06, 0.6], "O83": [9.46, 1.14, 7.66], "O84": [2.98, 3.16, 5.77], "O85": [8.5, 10.0, 3.59], "O86": [2.47, 8.45, 5.41], "O87": [6.21, 6.28, 1.62], "O88": [0.34, 5.85, 1.19], "O89": [10.05, 7.63, 4.68], "O90": [1.61, 6.89, 3.4], "O91": [10.93, 8.78, 1.91], "O92": [3.58, 1.74, 1.61], "O93": [5.32, 3.91, 7.24], "O94": [10.02, 11.2, 10.48], "O95": [4.12, 2.17, 8.88], "O96": [3.39, 10.0, 7.56], "O97": [0.5, 5.73, 9.14], "O98": [4.87, 10.58, 9.69], "O99": [1.16, 11.48, 2.37], "O100": [6.63, 0.63, 3.67], "O101": [5.1, 6.08, 9.18], "O102": [7.79, 7.94, 7.4], "O103": [0.53, 7.24, 7.24], "O104": [0.4, 9.88, 7.29], "O105": [7.31, 5.49, 3.72], "O106": [0.53, 1.77, 4.43], "O107": [8.49, 9.93, 8.92], "O108": [8.81, 7.24, 2.33], "O109": [9.52, 5.26, 5.68], "Cl110": [2.14, 10.47, 9.74]}}, "gap_in_hse06_ev": 5.28, "gap_in_r2scan_ev": 4.16, "levels": [{"charges": "+1/0", "above_valence_edge_in_hse06_ev": 5.02, "below_conduction_edge_in_hse06_ev": 0.26, "above_valence_edge_in_r2scan_ev": 4.14, "notes_on_hse06": ["Here a carrier lies mainly on the film's atoms beyond the defect's first neighbours at charge 0, in a trap that the film has anyway or that the defect made."]}, {"charges": "0/−1", "above_valence_edge_in_hse06_ev": 4.54, "below_conduction_edge_in_hse06_ev": 0.74, "above_valence_edge_in_r2scan_ev": 3.67, "notes_on_hse06": ["Here a carrier lies mainly on the film's atoms beyond the defect's first neighbours at charge 0 and −1, in a trap that the film has anyway or that the defect made."]}, {"charges": "+1/−1", "above_valence_edge_in_hse06_ev": 4.78, "below_conduction_edge_in_hse06_ev": 0.5, "above_valence_edge_in_r2scan_ev": 3.91, "notes_on_hse06": ["Here a carrier lies mainly on the film's atoms beyond the defect's first neighbours at charge −1, in a trap that the film has anyway or that the defect made."]}], "gained_by_the_glass_itself_in_hse06_ev": 0.07, "states_in_hse06": [{"charge": "+1", "unpaired_electrons": 0, "lowest_of_the_charges_tried_at_fermi_levels": "below 4.78 eV", "formation_energy_in_hse06_ev": 0.46, "formation_energy_in_r2scan_ev": 1.3, "correction_included_in_hse06_ev": 0.17, "bonds_of_the_added_Cl": "Al at 2.26, Al at 2.52, Al at 2.62 Å", "unpaired_electrons_tried_in_either_method": [0], "starts": {"HSE06": 1, "r²SCAN": 13}, "largest_force_ev_per_angstrom": 0.039, "relaxed_positions_of_atoms_that_moved_over_0.15_angstrom": {"Al1": [9.49, 5.68, 9.93], "Al2": [4.82, 4.01, 9.09], "Al6": [9.02, 10.33, 7.33], "Al7": [10.18, 7.34, 1.25], "Al8": [6.83, 7.38, 6.27], "Al11": [1.7, 10.53, 7.97], "Al13": [1.76, 6.59, 8.43], "Al19": [3.85, 3.71, 1.88], "Al20": [4.3, 6.45, 7.8], "Al21": [3.05, 0.49, 2.6], "Al22": [7.81, 3.09, 0.28], "Al34": [0.93, 10.47, 11.17], "Al42": [7.06, 4.48, 7.71], "O47": [6.6, 8.32, 10.04], "O53": [8.58, 5.18, 8.42], "O54": [6.05, 9.17, 2.25], "O55": [10.27, 4.59, 3.36], "O58": [7.62, 3.23, 6.54], "O60": [3.12, 7.64, 8.67], "O61": [2.75, 4.82, 2.63], "O63": [9.22, 7.49, 9.98], "O66": [8.44, 4.69, 0.84], "O68": [2.89, 5.38, 7.72], "O71": [2.14, 9.87, -0.59], "O73": [1.82, 5.41, 5.26], "O79": [7.12, 2.16, 1.61], "O88": [0.48, 5.92, 1.12], "O89": [9.9, 7.57, 4.76], "O91": [11.18, 8.67, 1.66], "O92": [3.07, 2.16, 1.83], "O93": [5.15, 4.31, 7.33], "O97": [0.57, 5.55, 9.11], "O98": [5.01, 10.33, 9.42], "O99": [1.25, 11.32, 2.27], "O102": [7.94, 8.14, 7.35], "O103": [0.64, 7.04, 7.16], "O104": [0.28, 9.76, 7.23], "Cl110": [4.4, 11.68, 11.66]}}, {"charge": "0", "unpaired_electrons": 1, "carriers": "some trapped elsewhere in the film", "formation_energy_in_hse06_ev": 5.48, "formation_energy_in_r2scan_ev": 5.44, "bonds_of_the_added_Cl": "Al at 2.31, Al at 2.60, Al at 2.68 Å", "atoms_with_most_spin": [{"atom": "Al34", "spin": 0.27, "from_the_added_atom_angstrom": 3.9, "bonds": "O at 1.73, O at 1.78, O at 1.84, O at 1.91 Å"}, {"atom": "Al38", "spin": 0.23, "from_the_added_atom_angstrom": 2.7, "bonds": "O at 1.80, O at 1.83, O at 1.88, O at 1.89, Cl at 2.68 Å"}], "other_minima": [{"uncorrected_energy_over_this_in_hse06_ev": 0.31, "unpaired_electrons": 1}], "unpaired_electrons_tried_in_either_method": [1], "starts": {"HSE06": 3, "r²SCAN": 31}, "largest_force_ev_per_angstrom": 0.019, "relaxed_positions_of_atoms_that_moved_over_0.15_angstrom": {"Al1": [9.49, 5.71, 9.91], "Al2": [4.8, 3.92, 9.1], "Al5": [2.06, 4.36, 6.54], "Al7": [10.21, 7.4, 1.21], "Al11": [1.73, 10.51, 7.92], "Al12": [3.54, 9.22, 9.38], "Al13": [1.76, 6.61, 8.37], "Al19": [3.83, 3.68, 1.85], "Al20": [4.31, 6.42, 7.79], "Al21": [3.06, 0.48, 2.55], "Al22": [7.81, 3.1, 0.29], "Al34": [1.12, 10.59, 11.16], "Al38": [2.97, 2.25, 10.29], "Al42": [7.04, 4.47, 7.73], "O47": [6.59, 8.36, 10.04], "O48": [0.72, 9.83, 4.51], "O53": [8.57, 5.17, 8.42], "O54": [6.06, 9.09, 2.25], "O55": [10.23, 4.62, 3.33], "O58": [7.61, 3.21, 6.56], "O60": [3.15, 7.62, 8.63], "O61": [2.73, 4.81, 2.6], "O63": [9.21, 7.51, 9.97], "O66": [8.45, 4.71, 0.82], "O68": [2.88, 5.39, 7.68], "O71": [2.06, 9.67, -0.71], "O73": [1.8, 5.4, 5.22], "O79": [7.19, 2.21, 1.65], "O88": [0.48, 5.95, 1.1], "O89": [9.87, 7.57, 4.74], "O90": [1.47, 6.97, 3.44], "O91": [11.22, 8.73, 1.62], "O92": [3.04, 2.14, 1.84], "O93": [5.12, 4.27, 7.34], "O97": [0.56, 5.61, 9.08], "O98": [4.95, 10.33, 9.52], "O99": [1.19, 11.34, 2.42], "O103": [0.65, 7.06, 7.1], "O104": [0.28, 9.78, 7.16], "Cl110": [4.7, 11.83, 11.9]}}, {"charge": "−1", "unpaired_electrons": 0, "carriers": "some trapped elsewhere in the film", "lowest_of_the_charges_tried_at_fermi_levels": "above 4.78 eV", "formation_energy_in_hse06_ev": 10.01, "formation_energy_in_r2scan_ev": 9.11, "correction_included_in_hse06_ev": 0.25, "bonds_of_the_added_Cl": "Al at 2.30, Al at 2.49, Al at 2.54 Å", "shortest_new_or_shortened_unbridged_contacts_between_the_films_cations": ["Al13–Al34 at 2.87 Å"], "trapped_pairs": [{"what": "a pair of electrons", "mainly_on": [{"atom": "Al13", "share": 0.3, "from_the_added_atom_angstrom": 6.0, "bonds": "O at 1.78, O at 1.80, O at 1.84, Al at 2.87 Å"}, {"atom": "Al34", "share": 0.24, "from_the_added_atom_angstrom": 4.3, "bonds": "O at 1.75, O at 1.80, O at 1.81, Al at 2.87 Å"}]}], "other_minima": [{"uncorrected_energy_over_this_in_hse06_ev": 0.06, "unpaired_electrons": 0}], "unpaired_electrons_tried_in_either_method": [0, 2], "starts": {"HSE06": 2, "r²SCAN": 47}, "largest_force_ev_per_angstrom": 0.036, "relaxed_positions_of_atoms_that_moved_over_0.15_angstrom": {"Al7": [10.15, 7.3, 1.2], "Al13": [1.08, 7.5, 8.94], "Al19": [3.88, 3.72, 1.84], "Al34": [0.69, 9.85, 10.54], "O47": [6.54, 8.42, 10.05], "O48": [0.69, 9.87, 4.52], "O54": [6.0, 9.21, 2.26], "O61": [2.76, 4.8, 2.65], "O63": [8.9, 7.29, 10.09], "O71": [2.3, 10.13, -0.71], "O91": [11.05, 8.71, 1.7], "O92": [3.09, 2.16, 1.81], "O98": [5.03, 10.38, 9.39], "Cl110": [4.38, 11.66, 11.65]}}]}